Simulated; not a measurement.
{"formula": "Tl2Ti4O9", "space_group": "C2/m", "property": "refractive index and optical absorption", "method": {"name": "r²SCAN by independent particles, moved to HSE06's gap, without excitons, local fields, phonons or spin–orbit coupling", "program": "dft", "known_error": "In our tests on 54 crystals with direct gaps over 1.2 eV, it missed the refractive index measured below the gap by 3% on average, while Abbe numbers were about a quarter too high, and absorption near the edge was often only half the measured."}, "notes": ["If p, d or f levels of Tl form a band edge, spin–orbit coupling mixes them, which can brighten a weak or forbidden transition, though not one that parity forbids, and can shrink the spread between polarisations.", "The onsets share the error of HSE06's gap. In our tests on 25 oxides of early transition metals to which it gave 2 to 4 eV, HSE06 missed the measured gap, mostly an edge of absorption, by 0.4 eV on average, and was usually too wide.", "Coordinates of k are in the reciprocal axes of the conventional cell.", "The remaining notes are on the crystal's structure and ground state.", "In a wide-gap oxide of Ti, V, Nb, Ta, Mo or W, the gap in r²SCAN is typically 0 to 15% below the measured edge of absorption, by our tests."], "caution": "Some of these results are doubtful; see the notes after them.", "structure": {"cell": {"a": 19.281, "b": 3.764, "c": 12.091, "beta": 106.79}, "sites": [["Tl", "4i", 0.0108, 0, 0.3211], ["Tl", "4i", 0.0836, 0, 0.086], ["Ti", "4i", 0.2545, 0, 0.8326], ["Ti", "4i", 0.2961, 0, 0.6033], ["Ti", "4i", 0.3349, 0, 0.377], ["Ti", "4i", 0.371, 0, 0.1376], ["O", "4i", 0.156, 0, 0.8561], ["O", "4i", 0.1948, 0, 0.6418], ["O", "4i", 0.2314, 0, 0.4222], ["O", "4i", 0.2672, 0, 0.2006], ["O", "4i", 0.3152, 0, 0.9727], ["O", "4i", 0.3342, 0, 0.7575], ["O", "4i", 0.372, 0, 0.5376], ["O", "4i", 0.4092, 0, 0.3177], ["O", "4i", 0.4571, 0, 0.1236]], "relaxed_in": "r²SCAN", "starting_structure": "a measured one from the Crystallography Open Database"}, "values": {"refractive_index_at_long_wavelengths": 2.25, "electronic_permittivity": 5.06, "refractive_index_at_589_nm": 2.33, "refractive_index_at_589_nm_by_polarisation": {"along b": 2.28, "at 35° from a": 2.32, "at 18° from c": 2.39}, "birefringence_at_long_wavelengths": 0.101, "birefringence_at_589_nm": 0.109, "abbe_number": 20, "onset_of_direct_absorption_at_1_per_μm_eV": 4.22, "onset_above_band_gap_eV": 0.27, "onset_of_direct_absorption_at_10_per_μm_eV": 4.46, "direct_absorption_at_589_nm_per_μm": 0, "efficiency_of_an_ideal_solar_cell_0.5_μm_thick_by_direct_absorption_percent": 0.0}, "ground_state": {"method": "r²SCAN", "program": "dft", "energy_above_hull_meV_per_atom": 1, "magnetic_order": "none"}, "notes_on_the_results": {"notes": ["Every transition is moved up by 0.86 eV, which makes the least direct gap 4.12 eV, as in HSE06. The band gap in HSE06 is 3.95 eV, and without phonons nothing is absorbed between the two.", "The transition across r²SCAN's least direct gap, at a point near k = (0.44, 0, −0.44), is forbidden or nearly so: its Kane energy 2|p|²/m is under 0.01 eV. The first transition at that point whose mean Kane energy is 1 eV or more lies 0.36 eV higher.", "Some polarisation reaches 1 per μm at 4.20 eV, and at 4.36 eV all of them do, a spread of 0.17 eV. The first polarisation lies at 51° from a and the last at 26° from a, 77° apart.", "Up to 11 eV, the mean ε₂, smoothed, has a peak of 8.1 at 6.0 eV.", "Spin–orbit coupling, which is left out, narrows the least direct gap by 0.11 eV, and may move the onsets by as much."]}, "run_times": {"this_property": ["HSE06 single point with band energies (30 atoms, 15 k-points, bands at 10 k-points): 43 s on 16 vCPUs (AMD EPYC).", "r²SCAN single point with independent-particle optics, 2 runs (30 atoms, 60 k-points): 1.9 min (1 k-point for the optics, 87 empty bands) and 42 min (130 empty bands) on 4 vCPUs (Intel Xeon Platinum 8259CL).", "Together these used 3.1 vCPU-hours."]}}